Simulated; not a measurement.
{"formula": "ScAlCO", "space_group": "P6_3mc", "property": "band gap under pressure", "method": {"name": "r²SCAN, from cells of slightly less and more volume with the shape and atoms relaxed, at 0 K", "program": "dft", "known_error": "In our tests of r²SCAN on nine mostly stiff crystals without moments, the gap's dE/d ln V was on average 1.0 eV from the measured one and its dE/dP 7 meV per GPa, though a soft crystal's error per GPa can be many times that."}, "notes": ["The remaining notes are on the crystal's structure and ground state.", "The gap in r²SCAN is typically 20 to 30% too narrow, by our tests."], "caution": "Some of these results are doubtful; see the notes after them.", "structure": {"cell": {"a": 3.244, "c": 10.176}, "sites": [["Sc", "2b", "1/3", "2/3", 0], ["Al", "2a", 0, 0, 0.2167], ["C", "2b", "1/3", "2/3", 0.6381], ["O", "2a", 0, 0, 0.3932]], "relaxed_in": "r²SCAN", "starting_structure": "a calculated one from the Materials Project"}, "values": {"gap_slope_with_pressure_meV_per_GPa": 0.6, "gap_slope_with_log_volume_eV": -0.12, "least_direct_gap_slope_with_log_volume_eV": -1.34, "hydrostatic_bulk_modulus_GPa": 185}, "ground_state": {"method": "r²SCAN", "program": "dft", "energy_above_hull_meV_per_atom": 0, "band_gap_eV": 1.51, "magnetic_order": "none"}, "notes_on_the_results": {"notes": ["With 2% less and more volume (steps of 0.02 in ln V), and the shape and atoms relaxed, the pressure changes by +3.85 and −3.56 GPa, which is a bulk modulus of 185 GPa. Each 1% of volume changes a by 0.35% and c by 0.30%.", "The r²SCAN gap changes by +2 meV when squeezed and by −3 meV when stretched, so dE/d ln V is −0.12 eV and dE/dP is 0.6 meV per GPa.", "The least direct gap changes by +26 meV when squeezed and by −27 meV when stretched, so its dE/d ln V is −1.34 eV and its dE/dP is 7.2 meV per GPa.", "A slope of under 1 eV in the volume is within the method's error, so even its sign is unsure."]}, "run_times": {"this_property": ["r²SCAN relaxation in a fixed cell, 5 runs (8 atoms, 576 k-points): from 23 s (3 steps) to 38 s (6 steps) on 4 vCPUs (Intel Xeon), summing to 2.4 min.", "r²SCAN single point with band energies, 3 runs (8 atoms, 147 k-points, bands at 44 k-points): 6 s each on 4 vCPUs (Intel Xeon), summing to 18 s.", "Together these used 11 vCPU-minutes."]}}